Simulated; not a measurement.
{"formula": "AgIn12Bi3", "space_group": "P4/mmm", "property": "optical response and colour of a metal", "method": {"name": "r²SCAN", "program": "dft", "known_error": "In our tests on 21 metals, its reflectance near 633 nm missed the measured one by 4 percentage points in the median, but by 19 to 28 in copper, TiN and AuAl₂, and in an earlier test by 38 in VN."}, "notes": ["The spectrum is that of independent particles, without local fields or spin–orbit coupling. The free electrons' damping isn't calculated, but taken as 0.1 eV. The transitions between bands are smeared by 0.1 eV, and their lifetimes, which would smooth peaks and dips, are left out.", "A reflectance is a flat surface's at normal incidence, and the colour is that of its mirror reflection in daylight. They and ε are means over polarisations. The film is free-standing and has that mean ε, and the sunlight is AM1.5G. The sphere is far smaller than the wavelength, and a value for a range is a mean over photon energy.", "Local fields would change ε most for light polarised perpendicular to its layers.", "The lowest plasmon is taken as the first energy at which ε₁ rises through zero with an ε₂ under 2, or under 5 if that zero is sharp. The strongest peak of energy loss can lie far higher. Over 8 eV ε₁ often grazes zero, so the plasmon can be many eV wide, and another zero could have counted. Its energy hasn't been tested against measurement."], "caution": "The crystal's structure or ground state is in some doubt; see the notes after the results.", "structure": {"cell": {"a": 4.434, "c": 22.213}, "sites": [["Ag", "1a", 0, 0, 0], ["In", "1c", 0.5, 0.5, 0], ["In", "1d", 0.5, 0.5, 0.5], ["In", "2h", 0.5, 0.5, 0.2158], ["In", "4i", 0, 0.5, 0.1047], ["In", "4i", 0, 0.5, 0.3713], ["Bi", "1b", 0, 0, 0.5], ["Bi", "2g", 0, 0, 0.2608]], "relaxed_in": "r²SCAN", "starting_structure": "a calculated one from the Alexandria database"}, "values": {"unscreened_plasma_energy_of_free_electrons_eV": 6.22, "least_unscreened_plasma_energy_over_polarisations_eV": 4.15, "polarisation_of_plasmon_and_onset": "across c", "lowest_plasmon_eV": 11.27, "interband_onset_eV": null, "reflectance_percent": {"450 nm": 80, "550 nm": 81, "633 nm": 83, "650 nm": 83}, "permittivity_at_633_nm": {"ε1": -32, "ε2": 22}, "interband_ε2": {"0.5 eV": 161, "0.75 eV": 105, "1 eV": 76, "1.25 eV": 51, "1.5 eV": 40, "2 eV": 21, "3 eV": 8.8, "5 eV": 2.1}, "plasmonic_quality_−ε1/ε2_at_633_nm": 1.4, "colour_CIELAB": {"L*": 92, "a*": 0, "b*": 1, "C*": 1}, "sunlight_absorbed_by_an_opaque_piece_percent": 17, "daylight_through_a_10_nm_film_percent": 15, "width_of_hyperbolic_range_eV": 0.0, "absorption_of_a_small_sphere_in_water_um2_per_um3": {"400 to 700 nm": 7.3, "700 to 1350 nm": 1.7}, "mean_interband_ε2_from_800_to_2500_nm": 79}, "ground_state": {"method": "r²SCAN", "program": "dft", "energy_above_hull_meV_per_atom": 82, "magnetic_order": "none"}, "notes_on_the_results": {"notes": ["The free electrons' plasma energy is 6.22 eV (7.0 across c and 4.1 along c). The plasmon is given for light polarised across c, where the crystal conducts best. With the transitions between bands, the lowest plasmon lies at 11.27 eV, where that polarisation's ε₁ rises through zero and ε₂, with the free electrons' part, is 0.32.", "For light polarised across c, the ε₂ of the transitions between bands is already over 1 at 0.3 eV, the lowest energy that is looked at, so no onset is given. A clear window, in which it stays under 1 just above the plasmon, is looked for only where the plasmon lies under 5 eV.", "At 633 nm, depending on the polarisation, it reflects 84% across c and 80% along c, a contrast of 5 points by the unrounded values.", "The absorption of a small sphere of it in water has no strong, clear peak between 0.5 and 5 eV, but rises to 112 μm² per μm³ by 5 eV. The sphere's plasmon needs ε₁ near −3.5 and a small ε₂.", "The remaining notes are on the crystal's structure and ground state.", "The crystal's relaxation moved far from the starting structure."]}, "run_times": {"this_property": ["r²SCAN single point with independent-particle optics (16 atoms, 144 k-points, 36-point k-mesh for the optics, 235 bands, k·p interpolation between the k-points): 3.0 min on 4 vCPUs (Intel Xeon)."]}}